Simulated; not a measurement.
{"formula": "ScCoAsH", "space_group": "P4/nmm", "property": "relaxed structure and formation energy", "method": {"name": "r²SCAN", "program": "dft", "known_error": "On magnetic metals in our tests, it missed measured formation enthalpies by 0.08 eV per atom and volumes by 2% on average. Its competing phases and elements may have used any of our builds. Put on one zero, their energies agreed within 0.13 meV per atom in nine of ten, but about one magnetic run in fifty ended in another state."}, "notes": ["A learned potential took the relaxation's first steps, and DFT finished it. No distortion of lower symmetry was looked for, except any that an order of spins or orbitals brings, so the crystal may be unstable against one.", "The hull is built from a list of measured and predicted phases of these elements, in the same method. Most of those were relaxed by a learned potential and then loosely by DFT, which in a few left the potential's cell as it was.", "In our tests the cohesive energies of 22 transition metals missed by 0.4 eV per atom on average, and a compound carries its elements' errors in proportion.", "The states at the Fermi level are averaged over about 0.1 eV.", "The formation energy leaves out zero-point energy, which matters with so much hydrogen.", "Our list of phases has no other structure of this formula, so none was compared.", "r²SCAN can give a metal moments that are too large, or that the real one lacks, and can choose the wrong order.", "r²SCAN puts the magnetic metals Cr, Fe and Co too low in energy beside many of their compounds, so this crystal's energy above the hull may be too high."], "caution": "Some of these results are doubtful; see the notes after them.", "values": {"formation_energy_eV_per_atom": -0.712, "energy_above_hull_meV_per_atom": 84, "cohesive_energy_eV_per_atom": 4.2, "band_gap_eV": 0.0, "states_at_fermi_level_per_eV_per_atom": 0.45, "unenhanced_sommerfeld_coefficient_mJ_per_K2_per_mol_of_atoms": 1.06, "density_g_per_cm3": 6.15, "volume_Å3_per_atom": 12.14, "magnetic_order": "ferromagnetic", "kind_of_order_is_decided_in_this_method": false, "net_moment_μB_per_formula_unit": 0.7, "dimensions_of_bonding": 3, "is_polar": false, "nearest_neighbours_Å": {"Sc–H": 2.17, "Co–As": 2.3}, "neighbours": {"Sc": "4 H at 2.17 Å, 5 As (4 at 2.86 and 1 at 3.19 Å), 4 Co at 3.02 Å and 4 Sc at 3.42 Å [1 more As at 3.67 Å]", "Co": "4 As at 2.30 Å, 4 Co at 2.66 Å and 4 Sc at 3.02 Å [CoAs₄ tetrahedron]", "As": "4 Co at 2.30 Å and 4 Sc at 2.86 Å", "H": "4 Sc at 2.17 Å"}, "lowest_mixture_of_other_formulas": [{"formula": "ScAs", "space_group": "Fm-3m", "share_of_atoms": 0.417, "formation_energy_eV_per_atom": -1.593, "structure_is_from": "the Materials Project"}, {"formula": "ScCoH6", "space_group": "F-43m", "share_of_atoms": 0.333, "formation_energy_eV_per_atom": -0.347, "structure_is_from": "our own calculations"}, {"formula": "Co", "share_of_atoms": 0.188}, {"formula": "CoAs2", "space_group": "P2_1/c", "share_of_atoms": 0.062, "formation_energy_eV_per_atom": -0.277, "structure_is_from": "the Materials Project"}], "energy_above_that_mixture_meV_per_atom": 84}, "structure": {"origin_choice": 2, "cell": {"a": 3.762, "c": 6.862}, "sites": [["Sc", "2c", 0.25, 0.25, 0.3436], ["Co", "2a", 0.75, 0.25, 0], ["As", "2c", 0.25, 0.25, 0.8081], ["H", "2b", 0.75, 0.25, 0.5]], "relaxed_in": "r²SCAN", "before_relaxation": {"source": "a calculated one, made by putting other elements into a structure from the Materials Project or the Crystallography Open Database and relaxing it with the learned potential PET-OMat", "space_group": "P4/nmm", "origin_choice": 2, "cell": {"a": 3.748, "c": 6.927}, "sites": [["Sc", "2c", 0.25, 0.25, 0.3465], ["Co", "2a", 0.75, 0.25, 0], ["As", "2c", 0.25, 0.25, 0.8012], ["H", "2b", 0.75, 0.25, 0.5]]}}, "notes_on_the_results": {"notes": ["Another state ties with parallel spins, which are shown by convention.", "Through its 5 As and 4 H, Sc shares faces with 8 Sc, edges with 4 Co, and corners with 4 Sc and 12 Co. Through its 4 As, Co shares edges with 4 Sc and 4 Co, and corners with 12 Sc and 4 Co (Co–As–Co 110°).", "The formation energy is relative to hcp Sc (ferromagnetic in r²SCAN, unlike the real metal; the moments lower that metal by about 40 meV per Sc atom), ferromagnetic fcc Co (lower in r²SCAN than its usual form), black As (not its usual form) and H₂ molecules.", "The magnetic order is undecided, since the lowest states are too close to rank with confidence."]}, "run_times": {"relaxation_and_ground_state": ["r²SCAN single point, 10 runs: from 5 s (8 atoms, 384 k-points, light settings) to 28 s (8 atoms, 1,024 k-points, spin-polarised) on 4 vCPUs (Intel Xeon), summing to 2.7 min.", "r²SCAN single point, 10 runs (spin-polarised): from 10 s (16 atoms, 200 k-points, light settings) to 84 s (32 atoms, 256 k-points) on 16 vCPUs, summing to 5.3 min.", "r²SCAN relaxation, 8 runs (spin-polarised): from 13 s (8 atoms, 1,024 k-points, 4 steps) to 77 s (32 atoms, 108 k-points, 5 steps) on 16 vCPUs (Intel Xeon), summing to 4.1 min.", "r²SCAN relaxation (8 atoms, 384 k-points, 7 steps): 17 s on 4 vCPUs (Intel Xeon).", "r²SCAN single point, 2 runs (spin-polarised, light settings): 74 s (16 atoms, 196 k-points) and 2.3 min (8 atoms, 384 k-points) on 4 vCPUs (Intel Xeon).", "r²SCAN single point with band energies (8 atoms, 1,024 k-points, bands at 234 k-points, spin-polarised): 17 s on 16 vCPUs (Intel Xeon).", "Together these used 3.0 vCPU-hours."]}}